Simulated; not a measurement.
{"material": "amorphous La₂Sr₂O₅ on 4H-SiC", "family": "amorphous insulators on GaN and silicon carbide", "design": {"channel": "4H-SiC", "host": "La", "guest": "Sr", "share": 0.5, "nitrogen": 0}, "what": "one periodic stack of amorphous La₂Sr₂O₅ and 4H-SiC(0001), with two interfaces", "formula": "La20Sr20C120H24O62Si120", "method": "Quenched from the melt with the learned potential PET-MAD, and partly relaxed in r²SCAN with the channel's inner planes held. The barriers use this stack's line-up, HSE06 edges for the channel, and dielectric-dependent PBE0 edges for the vibrating glass. The channel is two mirrored halves, whose backs are capped with hydrogen and face each other across a gap.", "check_against_measurements": {"summary": "Barriers for holes were compared with 18 photoemission values from three groups, mostly of simple oxides on GaN. A change of insulator within one group's values was 0.63 eV off, against 1.03 eV for predicting no change, but among the metal oxides alone it was hardly better than predicting no change. Barriers for electrons failed the same check (1.6 eV off, no better than no change), and oxynitrides, the interface's own dipole and the other properties are unchecked.", "properties": {"barrier for holes": {"bar": "missed, with an error in a change of 0.63 eV, where 0.5 was allowed and predicting no change gives 1.03", "least_change_taken_as_resolved": "0.65 eV"}}, "failed": {"barrier for electrons": "an error in a change of 1.63 eV, against a bar of 0.50 and 1.60 for predicting no change"}}, "known_limit": "Against 12 measured cases on GaN and SiC, ten of this method's conduction edges were within about 0.8 eV, as often high as low. MgO's was about 3 eV too low, and that of an oxide of Al and Ti 1.5 eV too high. So a change in the barrier for electrons between insulators was no better than predicting none.", "caveats": ["By our own rule, a cell is partly crystallised if its cations' strongest Bragg peak is over half a perfect crystal's. Glassy ones have 0.15 to 0.4 of it, and some lie between.", "The hybrid's gaps of these glasses can miss those of real films by about 2 eV either way. Silica's is 9.9 eV against a measured 8.9 (Afanas'ev and Stesmans, 2000), and MgO's barriers on GaN are 2.3 eV for holes and 0.1 for electrons, against a measured 1.2 and 2.8 (Supardan and colleagues, 2019)."], "quench_ps": 13.8, "partly_crystallised": false, "strongest_bragg_peak_of_the_cations": 0.444, "barriers_ev": {"electrons": 0.119, "holes": 1.288}, "r2scan_gap_at_one_k_point_ev": 1.346, "largest_force_left_ev_angstrom": 0.169, "structure_from_learned_potential": {"lattice_angstrom": [[9.228, 5.328, 0.0], [-9.228, 5.328, 0.0], [0.0, 0.0, 48.998]], "sites_fractional": [["Si", 0.0036, 0.5035, 0.5613], ["Si", 0.1693, 0.836, 0.5617], ["Si", 0.9993, 0.0029, 0.5611], ["Si", 0.1672, 0.3352, 0.5608], ["Si", 0.3395, 0.6687, 0.5595], ["Si", 0.3281, 0.1716, 0.5593], ["Si", 0.4993, 0.4981, 0.5465], ["Si", 0.6669, 0.8299, 0.5598], ["Si", 0.5018, 0.999, 0.5589], ["Si", 0.6602, 0.3272, 0.5605], ["Si", 0.8257, 0.6552, 0.5613], ["Si", 0.8349, 0.1694, 0.5619], ["C", 0.1707, 0.6699, 0.5477], ["C", 0.3331, 0.0033, 0.5476], ["C", 0.1629, 0.1679, 0.5464], ["C", 0.332, 0.4994, 0.5457], ["C", 0.5025, 0.8328, 0.5461], ["C", 0.4984, 0.3303, 0.5452], ["C", 0.6679, 0.6655, 0.5454], ["C", 0.8323, 0.0003, 0.5478], ["C", 0.6679, 0.1664, 0.5469], ["C", 0.8314, 0.4948, 0.5476], ["C", 0.9968, 0.8301, 0.5493], ["C", 0.0014, 0.3356, 0.5479], ["Si", 0.1672, 0.6679, 0.5087], ["Si", 0.3324, 1.0, 0.5085], ["Si", 0.1649, 0.1662, 0.5082], ["Si", 0.3311, 0.4998, 0.5067], ["Si", 0.5005, 0.8339, 0.5079], ["Si", 0.4999, 0.3312, 0.5065], ["Si", 0.6688, 0.6683, 0.5066], ["Si", 0.8332, 0.0009, 0.5087], ["Si", 0.6679, 0.1669, 0.5084], ["Si", 0.8337, 0.4989, 0.5087], ["Si", 0.9998, 0.8326, 0.5092], ["Si", 0.9995, 0.3331, 0.5088], ["C", 0.1667, 0.5, 0.4952], ["C", 0.3333, 0.8333, 0.4952], ["C", 0.1667, 1.0, 0.4952], ["C", 0.3333, 0.3333, 0.4952], ["C", 0.5, 0.6667, 0.4952], ["C", 0.5, 0.1667, 0.4952], ["C", 0.6667, 0.5, 0.4952], ["C", 0.8333, 0.8333, 0.4952], ["C", 0.6667, 1.0, 0.4952], ["C", 0.8333, 0.3333, 0.4952], ["C", 0.0, 0.6667, 0.4952], ["C", 0.0, 0.1667, 0.4952], ["Si", 0.1667, 0.5, 0.4565], ["Si", 0.3333, 0.8333, 0.4565], ["Si", 0.1667, 1.0, 0.4565], ["Si", 0.3333, 0.3333, 0.4565], ["Si", 0.5, 0.6667, 0.4565], ["Si", 0.5, 0.1667, 0.4565], ["Si", 0.6667, 0.5, 0.4565], ["Si", 0.8333, 0.8333, 0.4565], ["Si", 0.6667, 1.0, 0.4565], ["Si", 0.8333, 0.3333, 0.4565], ["Si", 0.0, 0.6667, 0.4565], ["Si", 0.0, 0.1667, 0.4565], ["C", 0.1667, 0.6667, 0.4436], ["C", 0.3333, 0.0, 0.4436], ["C", 0.1667, 0.1667, 0.4436], ["C", 0.3333, 0.5, 0.4436], ["C", 0.5, 0.8333, 0.4436], ["C", 0.5, 0.3333, 0.4436], ["C", 0.6667, 0.6667, 0.4436], ["C", 0.8333, 0.0, 0.4436], ["C", 0.6667, 0.1667, 0.4436], ["C", 0.8333, 0.5, 0.4436], ["C", 0.0, 0.8333, 0.4436], ["C", 0.0, 0.3333, 0.4436], ["Si", 0.1667, 0.6667, 0.4051], ["Si", 0.3333, 0.0, 0.4051], ["Si", 0.1667, 0.1667, 0.4051], ["Si", 0.3333, 0.5, 0.4051], ["Si", 0.5, 0.8333, 0.4051], ["Si", 0.5, 0.3333, 0.4051], ["Si", 0.6667, 0.6667, 0.4051], ["Si", 0.8333, 0.0, 0.4051], ["Si", 0.6667, 0.1667, 0.4051], ["Si", 0.8333, 0.5, 0.4051], ["Si", 0.0, 0.8333, 0.4051], ["Si", 0.0, 0.3333, 0.4051], ["C", 1.0, 0.5, 0.3924], ["C", 0.1667, 0.8333, 0.3924], ["C", 0.0, 0.0, 0.3924], ["C", 0.1667, 0.3333, 0.3924], ["C", 0.3333, 0.6667, 0.3924], ["C", 0.3333, 0.1667, 0.3924], ["C", 0.5, 0.5, 0.3924], ["C", 0.6667, 0.8333, 0.3924], ["C", 0.5, 1.0, 0.3924], ["C", 0.6667, 0.3333, 0.3924], ["C", 0.8333, 0.6667, 0.3924], ["C", 0.8333, 0.1667, 0.3924], ["Si", 1.0, 0.5, 0.3537], ["Si", 0.1667, 0.8333, 0.3537], ["Si", 0.0, 0.0, 0.3537], ["Si", 0.1667, 0.3333, 0.3537], ["Si", 0.3333, 0.6667, 0.3537], ["Si", 0.3333, 0.1667, 0.3537], ["Si", 0.5, 0.5, 0.3537], ["Si", 0.6667, 0.8333, 0.3537], ["Si", 0.5, 1.0, 0.3537], ["Si", 0.6667, 0.3333, 0.3537], ["Si", 0.8333, 0.6667, 0.3537], ["Si", 0.8333, 0.1667, 0.3537], ["C", 0.1667, 0.6667, 0.3409], ["C", 0.3333, 0.0, 0.3409], ["C", 0.1667, 0.1667, 0.3409], ["C", 0.3333, 0.5, 0.3409], ["C", 0.5, 0.8333, 0.3409], ["C", 0.5, 0.3333, 0.3409], ["C", 0.6667, 0.6667, 0.3409], ["C", 0.8333, 0.0, 0.3409], ["C", 0.6667, 0.1667, 0.3409], ["C", 0.8333, 0.5, 0.3409], ["C", 0.0, 0.8333, 0.3409], ["C", 0.0, 0.3333, 0.3409], ["H", 0.1667, 0.6667, 0.319], ["H", 0.3333, 0.0, 0.319], ["H", 0.1667, 0.1667, 0.319], ["H", 0.3333, 0.5, 0.319], ["H", 0.5, 0.8333, 0.319], ["H", 0.5, 0.3333, 0.319], ["H", 0.6667, 0.6667, 0.319], ["H", 0.8333, 0.0, 0.319], ["H", 0.6667, 0.1667, 0.319], ["H", 0.8333, 0.5, 0.319], ["H", 0.0, 0.8333, 0.319], ["H", 0.0, 0.3333, 0.319], ["Si", 0.0016, 0.5022, 0.9989], ["Si", 0.1676, 0.831, 0.9979], ["Si", 0.9977, 0.9989, 0.9974], ["Si", 0.1634, 0.3279, 0.9982], ["Si", 0.3356, 0.6673, 0.9981], ["Si", 0.3259, 0.1693, 0.9985], ["Si", 0.4965, 0.5004, 0.008], ["Si", 0.6699, 0.8415, 0.9986], ["Si", 0.5001, 0.9997, 0.0102], ["Si", 0.6563, 0.3259, 0.0001], ["Si", 0.8249, 0.6562, 0.9982], ["Si", 0.8326, 0.173, 0.9994], ["C", 0.1697, 0.6681, 0.0122], ["C", 0.3326, 0.0029, 0.0122], ["C", 0.162, 0.1633, 0.0126], ["C", 0.3288, 0.4986, 0.0128], ["C", 0.5003, 0.832, 0.0132], ["C", 0.4945, 0.3322, 0.0134], ["C", 0.6652, 0.6696, 0.0124], ["C", 0.8343, 0.0042, 0.0121], ["C", 0.666, 0.1675, 0.0146], ["C", 0.8281, 0.4937, 0.0121], ["C", 0.9963, 0.8285, 0.0106], ["C", 0.0011, 0.3353, 0.0123], ["Si", 0.1667, 0.6667, 0.0507], ["Si", 0.3315, 0.0003, 0.0519], ["Si", 0.165, 0.1658, 0.0509], ["Si", 0.331, 0.4992, 0.0519], ["Si", 0.5001, 0.8322, 0.0522], ["Si", 0.4989, 0.3327, 0.0522], ["Si", 0.6679, 0.6682, 0.0518], ["Si", 0.8345, 0.0013, 0.0507], ["Si", 0.6683, 0.168, 0.0528], ["Si", 0.8332, 0.4993, 0.0508], ["Si", 0.9992, 0.8319, 0.0501], ["Si", 0.0005, 0.3334, 0.0508], ["C", 0.1667, 0.5, 0.0641], ["C", 0.3333, 0.8333, 0.0641], ["C", 0.1667, 1.0, 0.0641], ["C", 0.3333, 0.3333, 0.0641], ["C", 0.5, 0.6667, 0.0641], ["C", 0.5, 0.1667, 0.0641], ["C", 0.6667, 0.5, 0.0641], ["C", 0.8333, 0.8333, 0.0641], ["C", 0.6667, 1.0, 0.0641], ["C", 0.8333, 0.3333, 0.0641], ["C", 0.0, 0.6667, 0.0641], ["C", 0.0, 0.1667, 0.0641], ["Si", 0.1667, 0.5, 0.1028], ["Si", 0.3333, 0.8333, 0.1028], ["Si", 0.1667, 1.0, 0.1028], ["Si", 0.3333, 0.3333, 0.1028], ["Si", 0.5, 0.6667, 0.1028], ["Si", 0.5, 0.1667, 0.1028], ["Si", 0.6667, 0.5, 0.1028], ["Si", 0.8333, 0.8333, 0.1028], ["Si", 0.6667, 1.0, 0.1028], ["Si", 0.8333, 0.3333, 0.1028], ["Si", 0.0, 0.6667, 0.1028], ["Si", 0.0, 0.1667, 0.1028], ["C", 0.1667, 0.6667, 0.1156], ["C", 0.3333, 0.0, 0.1156], ["C", 0.1667, 0.1667, 0.1156], ["C", 0.3333, 0.5, 0.1156], ["C", 0.5, 0.8333, 0.1156], ["C", 0.5, 0.3333, 0.1156], ["C", 0.6667, 0.6667, 0.1156], ["C", 0.8333, 0.0, 0.1156], ["C", 0.6667, 0.1667, 0.1156], ["C", 0.8333, 0.5, 0.1156], ["C", 0.0, 0.8333, 0.1156], ["C", 0.0, 0.3333, 0.1156], ["Si", 0.1667, 0.6667, 0.1542], ["Si", 0.3333, 0.0, 0.1542], ["Si", 0.1667, 0.1667, 0.1542], ["Si", 0.3333, 0.5, 0.1542], ["Si", 0.5, 0.8333, 0.1542], ["Si", 0.5, 0.3333, 0.1542], ["Si", 0.6667, 0.6667, 0.1542], ["Si", 0.8333, 0.0, 0.1542], ["Si", 0.6667, 0.1667, 0.1542], ["Si", 0.8333, 0.5, 0.1542], ["Si", 0.0, 0.8333, 0.1542], ["Si", 0.0, 0.3333, 0.1542], ["C", 1.0, 0.5, 0.1669], ["C", 0.1667, 0.8333, 0.1669], ["C", 0.0, 0.0, 0.1669], ["C", 0.1667, 0.3333, 0.1669], ["C", 0.3333, 0.6667, 0.1669], ["C", 0.3333, 0.1667, 0.1669], ["C", 0.5, 0.5, 0.1669], ["C", 0.6667, 0.8333, 0.1669], ["C", 0.5, 1.0, 0.1669], ["C", 0.6667, 0.3333, 0.1669], ["C", 0.8333, 0.6667, 0.1669], ["C", 0.8333, 0.1667, 0.1669], ["Si", 1.0, 0.5, 0.2055], ["Si", 0.1667, 0.8333, 0.2055], ["Si", 0.0, 0.0, 0.2055], ["Si", 0.1667, 0.3333, 0.2055], ["Si", 0.3333, 0.6667, 0.2055], ["Si", 0.3333, 0.1667, 0.2055], ["Si", 0.5, 0.5, 0.2055], ["Si", 0.6667, 0.8333, 0.2055], ["Si", 0.5, 1.0, 0.2055], ["Si", 0.6667, 0.3333, 0.2055], ["Si", 0.8333, 0.6667, 0.2055], ["Si", 0.8333, 0.1667, 0.2055], ["C", 0.1667, 0.6667, 0.2184], ["C", 0.3333, 0.0, 0.2184], ["C", 0.1667, 0.1667, 0.2184], ["C", 0.3333, 0.5, 0.2184], ["C", 0.5, 0.8333, 0.2184], ["C", 0.5, 0.3333, 0.2184], ["C", 0.6667, 0.6667, 0.2184], ["C", 0.8333, 0.0, 0.2184], ["C", 0.6667, 0.1667, 0.2184], ["C", 0.8333, 0.5, 0.2184], ["C", 0.0, 0.8333, 0.2184], ["C", 0.0, 0.3333, 0.2184], ["H", 0.1667, 0.6667, 0.2403], ["H", 0.3333, 0.0, 0.2403], ["H", 0.1667, 0.1667, 0.2403], ["H", 0.3333, 0.5, 0.2403], ["H", 0.5, 0.8333, 0.2403], ["H", 0.5, 0.3333, 0.2403], ["H", 0.6667, 0.6667, 0.2403], ["H", 0.8333, 0.0, 0.2403], ["H", 0.6667, 0.1667, 0.2403], ["H", 0.8333, 0.5, 0.2403], ["H", 0.0, 0.8333, 0.2403], ["H", 0.0, 0.3333, 0.2403], ["O", 0.9645, 0.401, 0.8077], ["La", 0.469, 0.2612, 0.801], ["La", 0.9629, 0.3547, 0.8722], ["Sr", 0.529, 0.7324, 0.6797], ["O", 0.6965, 0.3741, 0.7768], ["O", 0.6631, 0.8005, 0.5923], ["La", 0.1082, 0.8235, 0.7597], ["O", 0.8048, 0.3153, 0.7137], ["O", 0.0225, 0.2505, 0.9078], ["Sr", 0.9862, 0.8054, 0.9376], ["O", 0.599, 0.9013, 0.8041], ["O", 0.1787, 0.8429, 0.5959], ["O", 0.7919, 0.6283, 0.5938], ["O", 0.6128, 0.4763, 0.826], ["La", 0.8324, 0.911, 0.8773], ["O", 0.6226, 0.917, 0.8962], ["O", 0.5849, 0.2114, 0.6548], ["Sr", 0.5634, 0.1464, 0.741], ["Sr", 0.6905, 0.5502, 0.7395], ["O", 0.9623, 0.6121, 0.7371], ["La", 0.4081, 0.0917, 0.6203], ["O", 0.747, 0.2983, 0.8922], ["La", 0.8665, 0.5776, 0.8121], ["Sr", 0.0162, 0.5384, 0.6901], ["O", 0.2762, 0.6593, 0.7], ["O", 0.0141, 0.5195, 0.5945], ["O", 0.969, 0.3238, 0.6574], ["O", 0.9015, 0.5456, 0.8555], ["La", 0.195, 0.432, 0.8019], ["Sr", 0.3883, 0.6676, 0.8779], ["O", 0.3662, 0.0296, 0.7772], ["O", 0.4035, 0.1301, 0.9077], ["O", 0.0056, 0.0175, 0.5943], ["O", 0.8136, 0.7798, 0.8402], ["O", 0.5366, 0.1322, 0.831], ["O", 0.9951, 0.9994, 0.9643], ["O", 0.7802, 0.143, 0.7659], ["O", 0.5034, 0.9916, 0.5919], ["O", 0.0563, 0.9557, 0.896], ["O", 0.2257, 0.2306, 0.7963], ["La", 0.6078, 0.6922, 0.8095], ["La", 0.5357, 0.0737, 0.8786], ["O", 0.1909, 0.8458, 0.9654], ["La", 0.0973, 0.7709, 0.8695], ["O", 0.2279, 0.6861, 0.777], ["La", 0.2327, 0.2163, 0.922], ["Sr", 0.8146, 0.362, 0.6231], ["O", 0.2459, 0.1432, 0.655], ["O", 0.5702, 0.9531, 0.7126], ["Sr", 0.8332, 0.0475, 0.9359], ["Sr", 0.5114, 0.5395, 0.6066], ["O", 0.8132, 0.1903, 0.9673], ["La", 0.3608, 0.8638, 0.8123], ["La", 0.7525, 0.1473, 0.8115], ["O", 0.186, 0.3541, 0.5937], ["Sr", 0.5785, 0.6296, 0.9402], ["O", 0.3389, 0.8556, 0.8613], ["La", 0.4621, 0.3207, 0.6753], ["La", 0.9646, 0.9027, 0.6907], ["O", 0.072, 0.7402, 0.6588], ["La", 0.3462, 0.646, 0.7428], ["Sr", 0.6703, 0.4868, 0.8748], ["La", 0.0749, 0.198, 0.6292], ["O", 0.3569, 0.6584, 0.5923], ["Sr", 0.9566, 0.8144, 0.621], ["O", 0.1327, 0.5859, 0.8911], ["O", 0.3297, 0.1996, 0.5919], ["O", 0.3612, 0.6683, 0.966], ["O", 0.4926, 0.5228, 0.654], ["O", 0.4612, 0.3155, 0.7224], ["Sr", 0.4279, 0.0363, 0.9489], ["O", 0.6699, 0.8486, 0.9661], ["O", 0.9039, 0.1212, 0.8436], ["Sr", 0.2039, 0.2053, 0.7394], ["O", 0.1046, 0.8101, 0.8217], ["O", 0.6154, 0.2877, 0.9685], ["O", 0.7604, 0.6941, 0.9048], ["O", 0.741, 0.7514, 0.7079], ["Sr", 0.017, 0.9889, 0.8146], ["Sr", 0.1789, 0.5029, 0.9352], ["O", 0.1746, 0.3267, 0.9657], ["O", 0.8384, 0.1762, 0.5955], ["O", 0.425, 0.8481, 0.6472], ["O", 0.5381, 0.6361, 0.7637], ["O", 0.0076, 0.514, 0.9662], ["O", 0.1657, 0.9578, 0.7205], ["O", 0.3751, 0.4618, 0.9109], ["O", 0.7934, 0.6302, 0.9657], ["O", 0.6247, 0.3087, 0.5929], ["La", 0.9258, 0.3867, 0.7548], ["O", 0.1692, 0.411, 0.7536], ["Sr", 0.7466, 0.9132, 0.7475], ["Sr", 0.802, 0.3914, 0.9391], ["Sr", 0.3252, 0.9018, 0.6871], ["O", 0.8662, 0.9834, 0.6545], ["O", 0.8905, 0.8121, 0.7777], ["Sr", 0.6645, 0.9641, 0.6217], ["La", 0.802, 0.1396, 0.6877], ["La", 0.2157, 0.6794, 0.6246], ["O", 0.3722, 0.6091, 0.8294], ["O", 0.951, 0.0823, 0.7152], ["O", 0.3219, 0.1682, 0.9658]]}, "structure_after_r2scan": {"lattice_angstrom": [[9.228, 5.328, 0.0], [-9.228, 5.328, 0.0], [0.0, 0.0, 48.998]], "sites_fractional": [["Si", 0.0018, 0.5016, 0.5609], ["Si", 0.1683, 0.8332, 0.5613], ["Si", 0.9997, 0.0015, 0.5604], ["Si", 0.1682, 0.3359, 0.5599], ["Si", 0.339, 0.6698, 0.5591], ["Si", 0.3296, 0.1705, 0.5593], ["Si", 0.4986, 0.4991, 0.5476], ["Si", 0.666, 0.8287, 0.5597], ["Si", 0.5015, 0.0018, 0.5597], ["Si", 0.6631, 0.3332, 0.5602], ["Si", 0.8294, 0.6586, 0.5603], ["Si", 0.8345, 0.1684, 0.5615], ["C", 0.1692, 0.668, 0.5474], ["C", 0.3327, 0.002, 0.5475], ["C", 0.1644, 0.1678, 0.5464], ["C", 0.3324, 0.5009, 0.5452], ["C", 0.5028, 0.8355, 0.5464], ["C", 0.4982, 0.3317, 0.5451], ["C", 0.6679, 0.6653, 0.5451], ["C", 0.8322, 0.9997, 0.5476], ["C", 0.668, 0.1686, 0.5473], ["C", 0.8332, 0.4972, 0.5469], ["C", 0.9985, 0.8311, 0.5483], ["C", 0.0008, 0.3345, 0.5475], ["Si", 0.1669, 0.6674, 0.5087], ["Si", 0.3324, 0.9997, 0.5086], ["Si", 0.1652, 0.1661, 0.5082], ["Si", 0.3314, 0.4999, 0.5065], ["Si", 0.5007, 0.8347, 0.5082], ["Si", 0.4998, 0.3315, 0.5065], ["Si", 0.6685, 0.6678, 0.5066], ["Si", 0.8329, 0.0007, 0.5088], ["Si", 0.6679, 0.1673, 0.5087], ["Si", 0.8341, 0.4992, 0.5085], ["Si", 0.0001, 0.8326, 0.509], ["Si", 0.9993, 0.3328, 0.5088], ["C", 0.1667, 0.5, 0.4952], ["C", 0.3333, 0.8333, 0.4952], ["C", 0.1667, 1.0, 0.4952], ["C", 0.3333, 0.3333, 0.4952], ["C", 0.5, 0.6667, 0.4952], ["C", 0.5, 0.1667, 0.4952], ["C", 0.6667, 0.5, 0.4952], ["C", 0.8333, 0.8333, 0.4952], ["C", 0.6667, 1.0, 0.4952], ["C", 0.8333, 0.3333, 0.4952], ["C", 0.0, 0.6667, 0.4952], ["C", 0.0, 0.1667, 0.4952], ["Si", 0.1667, 0.5, 0.4565], ["Si", 0.3333, 0.8333, 0.4565], ["Si", 0.1667, 1.0, 0.4565], ["Si", 0.3333, 0.3333, 0.4565], ["Si", 0.5, 0.6667, 0.4565], ["Si", 0.5, 0.1667, 0.4565], ["Si", 0.6667, 0.5, 0.4565], ["Si", 0.8333, 0.8333, 0.4565], ["Si", 0.6667, 1.0, 0.4565], ["Si", 0.8333, 0.3333, 0.4565], ["Si", 0.0, 0.6667, 0.4565], ["Si", 0.0, 0.1667, 0.4565], ["C", 0.1667, 0.6667, 0.4436], ["C", 0.3333, 0.0, 0.4436], ["C", 0.1667, 0.1667, 0.4436], ["C", 0.3333, 0.5, 0.4436], ["C", 0.5, 0.8333, 0.4436], ["C", 0.5, 0.3333, 0.4436], ["C", 0.6667, 0.6667, 0.4436], ["C", 0.8333, 0.0, 0.4436], ["C", 0.6667, 0.1667, 0.4436], ["C", 0.8333, 0.5, 0.4436], ["C", 0.0, 0.8333, 0.4436], ["C", 0.0, 0.3333, 0.4436], ["Si", 0.1667, 0.6667, 0.4051], ["Si", 0.3333, 0.0, 0.4051], ["Si", 0.1667, 0.1667, 0.4051], ["Si", 0.3333, 0.5, 0.4051], ["Si", 0.5, 0.8333, 0.4051], ["Si", 0.5, 0.3333, 0.4051], ["Si", 0.6667, 0.6667, 0.4051], ["Si", 0.8333, 0.0, 0.4051], ["Si", 0.6667, 0.1667, 0.4051], ["Si", 0.8333, 0.5, 0.4051], ["Si", 0.0, 0.8333, 0.4051], ["Si", 0.0, 0.3333, 0.4051], ["C", 1.0, 0.5, 0.3924], ["C", 0.1667, 0.8333, 0.3924], ["C", 0.0, 0.0, 0.3924], ["C", 0.1667, 0.3333, 0.3924], ["C", 0.3333, 0.6667, 0.3924], ["C", 0.3333, 0.1667, 0.3924], ["C", 0.5, 0.5, 0.3924], ["C", 0.6667, 0.8333, 0.3924], ["C", 0.5, 1.0, 0.3924], ["C", 0.6667, 0.3333, 0.3924], ["C", 0.8333, 0.6667, 0.3924], ["C", 0.8333, 0.1667, 0.3924], ["Si", 1.0, 0.5, 0.3537], ["Si", 0.1667, 0.8333, 0.3537], ["Si", 0.0, 0.0, 0.3537], ["Si", 0.1667, 0.3333, 0.3537], ["Si", 0.3333, 0.6667, 0.3537], ["Si", 0.3333, 0.1667, 0.3537], ["Si", 0.5, 0.5, 0.3537], ["Si", 0.6667, 0.8333, 0.3537], ["Si", 0.5, 1.0, 0.3537], ["Si", 0.6667, 0.3333, 0.3537], ["Si", 0.8333, 0.6667, 0.3537], ["Si", 0.8333, 0.1667, 0.3537], ["C", 0.1667, 0.6667, 0.3409], ["C", 0.3333, 0.0, 0.3409], ["C", 0.1667, 0.1667, 0.3409], ["C", 0.3333, 0.5, 0.3409], ["C", 0.5, 0.8333, 0.3409], ["C", 0.5, 0.3333, 0.3409], ["C", 0.6667, 0.6667, 0.3409], ["C", 0.8333, 0.0, 0.3409], ["C", 0.6667, 0.1667, 0.3409], ["C", 0.8333, 0.5, 0.3409], ["C", 0.0, 0.8333, 0.3409], ["C", 0.0, 0.3333, 0.3409], ["H", 0.1667, 0.6667, 0.319], ["H", 0.3333, 0.0, 0.319], ["H", 0.1667, 0.1667, 0.319], ["H", 0.3333, 0.5, 0.319], ["H", 0.5, 0.8333, 0.319], ["H", 0.5, 0.3333, 0.319], ["H", 0.6667, 0.6667, 0.319], ["H", 0.8333, 0.0, 0.319], ["H", 0.6667, 0.1667, 0.319], ["H", 0.8333, 0.5, 0.319], ["H", 0.0, 0.8333, 0.319], ["H", 0.0, 0.3333, 0.319], ["Si", 0.0019, 0.5013, 0.9984], ["Si", 0.1666, 0.8296, 0.9981], ["Si", 0.0001, 0.9993, 0.998], ["Si", 0.1656, 0.3288, 0.9981], ["Si", 0.3367, 0.6695, 0.9985], ["Si", 0.3293, 0.1679, 0.9988], ["Si", 0.4977, 0.4998, 0.0081], ["Si", 0.6703, 0.8405, 0.9986], ["Si", 0.502, 0.0006, 0.0098], ["Si", 0.6605, 0.3285, 0.9989], ["Si", 0.8283, 0.6589, 0.9982], ["Si", 0.8325, 0.1684, 0.9996], ["C", 0.1692, 0.667, 0.0122], ["C", 0.3329, 0.0009, 0.0124], ["C", 0.165, 0.1645, 0.0125], ["C", 0.3304, 0.4995, 0.0127], ["C", 0.5018, 0.8333, 0.0134], ["C", 0.4972, 0.3321, 0.0131], ["C", 0.666, 0.6689, 0.0123], ["C", 0.8354, 0.0021, 0.0124], ["C", 0.6672, 0.1685, 0.0142], ["C", 0.8304, 0.4954, 0.0119], ["C", 0.998, 0.8296, 0.0111], ["C", 0.0015, 0.3339, 0.0119], ["Si", 0.1665, 0.6664, 0.0505], ["Si", 0.3316, 0.9997, 0.0519], ["Si", 0.1655, 0.1661, 0.0507], ["Si", 0.3311, 0.4993, 0.0517], ["Si", 0.5003, 0.8326, 0.0522], ["Si", 0.4993, 0.3327, 0.052], ["Si", 0.6678, 0.668, 0.0517], ["Si", 0.8345, 0.0008, 0.0507], ["Si", 0.6684, 0.1682, 0.0525], ["Si", 0.8333, 0.4993, 0.0505], ["Si", 0.9994, 0.8318, 0.0501], ["Si", 0.0005, 0.333, 0.0504], ["C", 0.1667, 0.5, 0.0641], ["C", 0.3333, 0.8333, 0.0641], ["C", 0.1667, 1.0, 0.0641], ["C", 0.3333, 0.3333, 0.0641], ["C", 0.5, 0.6667, 0.0641], ["C", 0.5, 0.1667, 0.0641], ["C", 0.6667, 0.5, 0.0641], ["C", 0.8333, 0.8333, 0.0641], ["C", 0.6667, 1.0, 0.0641], ["C", 0.8333, 0.3333, 0.0641], ["C", 0.0, 0.6667, 0.0641], ["C", 0.0, 0.1667, 0.0641], ["Si", 0.1667, 0.5, 0.1028], ["Si", 0.3333, 0.8333, 0.1028], ["Si", 0.1667, 1.0, 0.1028], ["Si", 0.3333, 0.3333, 0.1028], ["Si", 0.5, 0.6667, 0.1028], ["Si", 0.5, 0.1667, 0.1028], ["Si", 0.6667, 0.5, 0.1028], ["Si", 0.8333, 0.8333, 0.1028], ["Si", 0.6667, 1.0, 0.1028], ["Si", 0.8333, 0.3333, 0.1028], ["Si", 0.0, 0.6667, 0.1028], ["Si", 0.0, 0.1667, 0.1028], ["C", 0.1667, 0.6667, 0.1156], ["C", 0.3333, 0.0, 0.1156], ["C", 0.1667, 0.1667, 0.1156], ["C", 0.3333, 0.5, 0.1156], ["C", 0.5, 0.8333, 0.1156], ["C", 0.5, 0.3333, 0.1156], ["C", 0.6667, 0.6667, 0.1156], ["C", 0.8333, 0.0, 0.1156], ["C", 0.6667, 0.1667, 0.1156], ["C", 0.8333, 0.5, 0.1156], ["C", 0.0, 0.8333, 0.1156], ["C", 0.0, 0.3333, 0.1156], ["Si", 0.1667, 0.6667, 0.1542], ["Si", 0.3333, 0.0, 0.1542], ["Si", 0.1667, 0.1667, 0.1542], ["Si", 0.3333, 0.5, 0.1542], ["Si", 0.5, 0.8333, 0.1542], ["Si", 0.5, 0.3333, 0.1542], ["Si", 0.6667, 0.6667, 0.1542], ["Si", 0.8333, 0.0, 0.1542], ["Si", 0.6667, 0.1667, 0.1542], ["Si", 0.8333, 0.5, 0.1542], ["Si", 0.0, 0.8333, 0.1542], ["Si", 0.0, 0.3333, 0.1542], ["C", 1.0, 0.5, 0.1669], ["C", 0.1667, 0.8333, 0.1669], ["C", 0.0, 0.0, 0.1669], ["C", 0.1667, 0.3333, 0.1669], ["C", 0.3333, 0.6667, 0.1669], ["C", 0.3333, 0.1667, 0.1669], ["C", 0.5, 0.5, 0.1669], ["C", 0.6667, 0.8333, 0.1669], ["C", 0.5, 1.0, 0.1669], ["C", 0.6667, 0.3333, 0.1669], ["C", 0.8333, 0.6667, 0.1669], ["C", 0.8333, 0.1667, 0.1669], ["Si", 1.0, 0.5, 0.2055], ["Si", 0.1667, 0.8333, 0.2055], ["Si", 0.0, 0.0, 0.2055], ["Si", 0.1667, 0.3333, 0.2055], ["Si", 0.3333, 0.6667, 0.2055], ["Si", 0.3333, 0.1667, 0.2055], ["Si", 0.5, 0.5, 0.2055], ["Si", 0.6667, 0.8333, 0.2055], ["Si", 0.5, 1.0, 0.2055], ["Si", 0.6667, 0.3333, 0.2055], ["Si", 0.8333, 0.6667, 0.2055], ["Si", 0.8333, 0.1667, 0.2055], ["C", 0.1667, 0.6667, 0.2184], ["C", 0.3333, 0.0, 0.2184], ["C", 0.1667, 0.1667, 0.2184], ["C", 0.3333, 0.5, 0.2184], ["C", 0.5, 0.8333, 0.2184], ["C", 0.5, 0.3333, 0.2184], ["C", 0.6667, 0.6667, 0.2184], ["C", 0.8333, 0.0, 0.2184], ["C", 0.6667, 0.1667, 0.2184], ["C", 0.8333, 0.5, 0.2184], ["C", 0.0, 0.8333, 0.2184], ["C", 0.0, 0.3333, 0.2184], ["H", 0.1667, 0.6667, 0.2403], ["H", 0.3333, 0.0, 0.2403], ["H", 0.1667, 0.1667, 0.2403], ["H", 0.3333, 0.5, 0.2403], ["H", 0.5, 0.8333, 0.2403], ["H", 0.5, 0.3333, 0.2403], ["H", 0.6667, 0.6667, 0.2403], ["H", 0.8333, 0.0, 0.2403], ["H", 0.6667, 0.1667, 0.2403], ["H", 0.8333, 0.5, 0.2403], ["H", 0.0, 0.8333, 0.2403], ["H", 0.0, 0.3333, 0.2403], ["O", 0.9973, 0.4542, 0.8091], ["La", 0.5257, 0.3019, 0.7987], ["La", 0.9896, 0.4122, 0.8722], ["Sr", 0.5901, 0.7386, 0.6803], ["O", 0.7276, 0.3632, 0.7707], ["O", 0.6618, 0.7964, 0.5919], ["La", 0.1686, 0.865, 0.7538], ["O", 0.8501, 0.3387, 0.7137], ["O", 0.9918, 0.2927, 0.9101], ["Sr", 0.9873, 0.8108, 0.9367], ["O", 0.6351, 0.936, 0.8051], ["O", 0.1737, 0.8334, 0.5952], ["O", 0.8021, 0.6378, 0.5929], ["O", 0.6907, 0.5285, 0.8208], ["La", 0.8683, 0.9697, 0.8744], ["O", 0.668, 0.9831, 0.8934], ["O", 0.5278, 0.164, 0.6585], ["Sr", 0.5843, 0.1786, 0.7347], ["Sr", 0.7398, 0.5749, 0.7364], ["O", 0.0096, 0.6406, 0.7357], ["La", 0.36, 0.0522, 0.6217], ["O", 0.7578, 0.3582, 0.8882], ["La", 0.9476, 0.6499, 0.8134], ["Sr", 0.0595, 0.5644, 0.691], ["O", 0.3195, 0.6703, 0.7049], ["O", 0.0059, 0.5102, 0.5942], ["O", 0.001, 0.3571, 0.6545], ["O", 0.9633, 0.6235, 0.8588], ["La", 0.2087, 0.4265, 0.809], ["Sr", 0.4329, 0.6982, 0.8778], ["O", 0.4104, 0.0718, 0.7743], ["O", 0.3718, 0.0711, 0.9065], ["O", 0.0061, 0.0104, 0.5936], ["O", 0.848, 0.8325, 0.8381], ["O", 0.5723, 0.1658, 0.8297], ["O", 0.002, 0.001, 0.9649], ["O", 0.8967, 0.1751, 0.7709], ["O", 0.502, 0.0024, 0.5928], ["O", 0.0612, 0.0089, 0.9017], ["O", 0.2791, 0.262, 0.7972], ["La", 0.6414, 0.7223, 0.8088], ["La", 0.5657, 0.1156, 0.8776], ["O", 0.1864, 0.8426, 0.9654], ["La", 0.1729, 0.8368, 0.8741], ["O", 0.2712, 0.7412, 0.7768], ["La", 0.2435, 0.2181, 0.9256], ["Sr", 0.8096, 0.3523, 0.6229], ["O", 0.2136, 0.1265, 0.6525], ["O", 0.6317, 0.9824, 0.7104], ["Sr", 0.8403, 0.0364, 0.9352], ["Sr", 0.5406, 0.5278, 0.6076], ["O", 0.8094, 0.1722, 0.9674], ["La", 0.4022, 0.9126, 0.8113], ["La", 0.7988, 0.1831, 0.81], ["O", 0.1885, 0.3562, 0.5926], ["Sr", 0.5892, 0.626, 0.941], ["O", 0.3931, 0.8853, 0.8599], ["La", 0.4337, 0.3001, 0.6771], ["La", 0.0373, 0.9408, 0.6869], ["O", 0.1107, 0.7668, 0.6577], ["La", 0.3918, 0.67, 0.7471], ["Sr", 0.723, 0.5561, 0.8713], ["La", 0.063, 0.1971, 0.6261], ["O", 0.3546, 0.6604, 0.5916], ["Sr", 0.9597, 0.8128, 0.6215], ["O", 0.1852, 0.6306, 0.8916], ["O", 0.335, 0.1943, 0.5921], ["O", 0.3652, 0.6793, 0.9664], ["O", 0.5367, 0.5163, 0.6555], ["O", 0.4914, 0.3514, 0.7226], ["Sr", 0.4257, 0.0154, 0.9492], ["O", 0.6705, 0.8458, 0.966], ["O", 0.9826, 0.1997, 0.8408], ["Sr", 0.2415, 0.2383, 0.7446], ["O", 0.1622, 0.8763, 0.8273], ["O", 0.6277, 0.2965, 0.9671], ["O", 0.7602, 0.7478, 0.904], ["O", 0.8122, 0.7831, 0.7062], ["Sr", 0.0661, 0.0321, 0.8129], ["Sr", 0.1917, 0.5153, 0.9351], ["O", 0.1823, 0.3309, 0.9655], ["O", 0.8379, 0.1726, 0.5952], ["O", 0.4334, 0.8037, 0.6471], ["O", 0.6124, 0.6852, 0.7618], ["O", 0.008, 0.5111, 0.9657], ["O", 0.252, 0.0054, 0.7142], ["O", 0.3811, 0.4596, 0.9124], ["O", 0.8019, 0.642, 0.9656], ["O", 0.6362, 0.3341, 0.5925], ["La", 0.9679, 0.4161, 0.7557], ["O", 0.2161, 0.4443, 0.7605], ["Sr", 0.8152, 0.9404, 0.7466], ["Sr", 0.8183, 0.3573, 0.9371], ["Sr", 0.3931, 0.9119, 0.6857], ["O", 0.8671, 0.9909, 0.654], ["O", 0.9735, 0.8673, 0.7753], ["Sr", 0.6534, 0.954, 0.6217], ["La", 0.8556, 0.1574, 0.6894], ["La", 0.2118, 0.65, 0.6251], ["O", 0.41, 0.611, 0.8305], ["O", 0.0223, 0.1179, 0.7134], ["O", 0.3321, 0.1639, 0.966]]}, "definitions": "The barrier for holes is the channel's valence edge less the insulator's, and that for electrons is the insulator's conduction edge less the channel's. By our own rule, the glass's valence edge passes over one filled level for every 20 anions, which in oxides usually puts it 0.2 to 0.7 eV under the highest, and with nitrogen can put it further. Its conduction edge passes over up to as many empty levels that are spread over fewer than ten atoms.", "run_times": ["r²SCAN and HSE06 on the channel's crystal (8 atoms): 8 s on 16 vCPUs (Intel Xeon).", "melt, quench and vibrations of the glass with PET-MAD, 6 runs (99 atoms): 923 to 1,396 s each on 4 vCPUs (AMD EPYC, Intel Xeon).", "r²SCAN relaxation of the glass in the DFT code, 6 runs (99 atoms): 155 to 805 s each on 16 vCPUs (AMD EPYC, Intel Xeon).", "levels of the glass in the DFT code, once with HSE06 and twice with dielectric-dependent PBE0, 6 runs (99 atoms): 366 to 593 s each on 16 vCPUs (AMD EPYC).", "melt and quench of the insulator on the channel with PET-MAD, 10 runs (270 atoms): 919 to 2,736 s each on 16 vCPUs (AMD EPYC, Intel Xeon).", "r²SCAN relaxation of the stack in the DFT code, 10 runs (366 atoms): 304 to 736 s each on 16 vCPUs (AMD EPYC, Intel Xeon)."]}